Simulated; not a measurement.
{"formula": "Fe", "space_group": "Im-3m", "property": "sound speeds, the Debye temperature, and rough estimates of the thermal conductivity", "method": {"name": "Christoffel's equation for sound, starting from the crystal as relaxed in r²SCAN+D4", "program": "dft", "run_in": "r²SCAN+D4", "by_quantity": ["Debye temperature, longitudinal speed of sound, transverse speed of sound: r²SCAN+D4, from the elastic constants"], "in_general": "The elastic constants, from strained cells in the ground state's own method, give the speeds and the Debye temperature. Cahill's model gives the conductivity of a glass, and Slack's formula a rough one for the crystal, with no scattering calculated and the anharmonicity guessed from Poisson's ratio. In our test on 51 measured crystals, with r²SCAN's elastic constants, Slack's was typically off by a factor of 2.6, either way. The ground state's own program gives the stresses. Our own scripts fit the elastic constants to them, and apply the published formulas."}, "structure": {"cell": {"a": 2.86}, "sites": [["Fe", "2a", 0, 0, 0]], "relaxed_in": "r²SCAN+D4", "starting_structure": "a measured one from the Crystallography Open Database"}, "values": {"longitudinal_sound_speed_of_a_polycrystal_in_km/s": 5.84, "shear_sound_speed_of_a_polycrystal_in_km/s": 2.92, "Debye_mean_of_the_sound_speeds_in_km/s": 3.23, "highest_sound_speed_in_any_direction_in_km/s": 6.31, "lowest_sound_speed_in_any_direction_in_km/s": 2.17, "acoustic_impedance_of_a_polycrystal_in_MRayl": 46.4, "Debye_temperature_from_the_elastic_constants_in_K": 424, "least_lattice_thermal_conductivity_at_300_K_by_Cahill's_model_in_W/(m_K)": 1.08, "lattice_thermal_conductivity_at_300_K_by_Slack's_formula_in_W/(m_K)": null}, "notes_on_the_results": {"notes": ["Sound, from the elastic constants by the DFT code's r²SCAN+D4: in a polycrystal 5.84 km/s lengthwise and 2.92 in shear, from a bulk modulus of 180 GPa, a shear modulus of 67.9 GPa and a density of 7.93 g/cm³. Its acoustic impedance is 46.4 MRayl.", "The three waves' speeds in km/s are 5.39, 3.57 and 3.57 along a. Over all directions they range from 2.17 to 6.31.", "Debye temperature: 424 K, from a mean speed of 3.23 km/s, which is over the single crystal's directions and weights the slowest waves most.", "Cahill's model gives 1.08 W/(m K) at 300 K for the conductivity that its lattice would have as a glass, which is roughly the least that it could have.", "In r²SCAN+D4 it is a metal, whose electrons carry and scatter heat, so Slack's estimate is left out.", "A scan of these strained cells with the program dftd4 found no sharp step in D4."]}, "run_times": {"this_calculation": ["r²SCAN+D4 relaxation in a fixed cell for the elastic constants, 2 runs (1 atom, 33×33×33 k-mesh, spin-polarised, 1 step): 18 to 19 s each on 16 vCPUs (AMD EPYC).", "r²SCAN+D4 relaxation in a fixed cell for the elastic constants (1 atom, 33×33×33 k-mesh, spin-polarised, 1 step): 13 s on 4 vCPUs (AMD EPYC).", "dftd4, D4 dispersion coefficients under strain (1 atom): 1 s on 4 vCPUs (Intel Xeon).", "Together these used 11 vCPU-minutes."]}}